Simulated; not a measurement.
{"material": "amorphous Al₀.₈Si₀.₂O₁.₆ on Si₃Ge", "family": "amorphous insulators on silicon, germanium and other cubic channels", "design": {"channel": "Si3Ge", "host": "Al", "guest": "Si", "share": 0.2, "nitrogen": 0}, "what": "band alignment of amorphous Al₀.₈Si₀.₂O₁.₆ and Si₃Ge(001), as the mean of 10 stacks", "method": "A stack is periodic, with two abrupt interfaces on Si₃Ge(001), and has no native oxide, interlayer or hydrogen. No fixed charge is added. The insulator has just enough extra anions to take the electrons of the faces' cut bonds. The channel is an unstrained, ordered cell of eight atoms, and not a random alloy. The insulator was melted and quenched between the faces by the learned potential PET-MAD, with every mass set to 25 u, under restraints that keep the channel whole, its back bonds free of anions, the anions apart and the film unpolarised. Then r²SCAN relaxed it for up to about eight steps at one k-point, with the channel's inner planes held, and lined up the two sides by the potentials at their atoms. The insulator's edges are medians over 6 cells of the glass alone, which PET-MAD quenched and r²SCAN relaxed. They are from PBE0 with 1/ε∞ of exact exchange, in one snapshot of PET-MAD's zero-point and 300 K vibrations. The channel's edges are HSE06's at r²SCAN's lattice, with the valence edge raised as spin–orbit coupling raises r²SCAN's. The code is our DFT code, but for the channel's lattice and spin–orbit shift and the glass's ε∞, which are VASP's. VASP is version 6.6.1, in our patched build r9 for the channel, and our patched build r10 for the permittivity. Stacks and cells of the glass are tested by their structures, with limits of our own, and those that fail are left out of the means. A stack fails if no chain of bonds leads through its insulator, if it holds a molecule of N₂, or if it partly crystallised. A cell of the glass fails for either of the last two reasons, and also counts as partly crystallised if neighbouring cations' bond-order vectors q₆ overlap by over 0.5 on average. One with a bond between two anions is also run in r²SCAN on 2×2×2 k-points, and fails unless it has a gap of at least 0.5 eV there. Any that fail several tests are counted under only one. The method's own check against measurements was made without these tests. PET-MAD gives forces in two ways, as the gradient of its energy and by a quicker direct prediction, which needn't agree with it. The glass alone was quenched with the gradient. The stacks, and the glasses in the method's own check against measurements, were quenched with the direct forces. On average, the middles of the stacks' films are 94% as dense as the glass. The optical permittivity is from r²SCAN in VASP.", "check_against_measurements": {"summary": "This method failed its check, against internal photoemission from one group on 12 channels and photoemission from seven groups on silicon. Between channels, a change in the insulator's conduction edge over the channel's valence edge was 0.68 eV off (root mean square), where 0.5 was allowed and predicting no change gives 0.70. A change of insulator was 0.69 eV off for electrons, against 0.64, and 0.87 for holes, against 0.92. Without silica, both were about twice as far off as predicting no change. Against internal photoemission, the conduction edges of insulators other than silica lay 0.5 eV too low on silicon, on average, and 0.5 eV too high on germanium. Barriers for holes were 0.7 eV too high on average, and Al₂O₃'s and HfO₂'s on silicon 0.9 to 2.3 eV too high. Nine of the alloy channels weren't compared, SiGe among them. The channel's gap, which the barrier for electrons subtracts, is unchecked, as are the density, the permittivity and the bonds.", "properties": {}}, "caveats": ["The potential feels no long-range field, and it sets where the ions near the interface end up, and so the interface's dipole. Melting eight pairs again in r²SCAN moved their mean barriers by up to 0.7 eV, and the standard errors leave that out.", "A stack has a gap if r²SCAN gives it over 0.3 eV at its one k-point. The others are averaged in, and the mean is unsound if they are the majority.", "By our own rule, a cell is partly crystallised if its cations' strongest Bragg peak is over half a perfect crystal's. Glassy ones have 0.15 to 0.4 of it, and some lie between.", "The hybrid's gaps of these glasses can miss those of real films by about 2 eV either way. Silica's is 9.9 eV against a measured 8.9 (Afanas'ev and Stesmans, 2000)."], "against_photoemission": "This very pair wasn't compared. In the check's Al₂O₃ on Si, the insulator's conduction edge over the channel's valence edge is 1.37 eV below the median of 4 series of measurements (whose values span 0.6 eV), and the barrier for holes is 1.87 eV above the median of 6 series of measurements (whose values span 1.0 eV). This design may miss by another amount.", "percent_of_stacks_with_a_gap": 100.0, "channel_gap_ev": 0.915, "values": {"electron_barrier_ev": null, "hole_barrier_ev": null, "insulator_gap_ev": 7.628, "density_g_cm3": 2.727, "optical_permittivity": 2.516}, "standard_errors_of_sampling": {"electron_barrier_ev": 0.214, "hole_barrier_ev": 0.247, "insulator_gap_ev": 0.131, "density_g_cm3": 0.064, "optical_permittivity": 0.04}, "standard_deviation_between_stacks_ev": 0.672, "with_the_glass_edges_from": {"r2scan": {"electron_barrier_ev": null, "hole_barrier_ev": null}, "hse06": {"electron_barrier_ev": null, "hole_barrier_ev": null}, "dielectric_dependent_pbe0_at_rest": {"electron_barrier_ev": null, "hole_barrier_ev": null}}, "tests_of_the_structures": {"stacks": {"calculated": 10, "passed": 10}, "cells_of_the_glass": {"calculated": 6, "passed": 6}}, "definitions": "The barrier for holes is the channel's valence edge less the insulator's, and that for electrons is the insulator's conduction edge less the channel's. By our own rule, the glass's valence edge passes over one filled level for every 20 anions, which in oxides usually puts it 0.2 to 0.7 eV under the highest, and with nitrogen can put it further. Its conduction edge passes over up to as many empty levels that are spread over fewer than ten atoms.", "notes_on_the_results": {"why_null": "On silicon, melts by this potential put the conduction edges of Al₂O₃, AlN and ZrO₂ 0.9 to 1.7 eV below those from internal photoemission. Si₃Ge wasn't compared, but its faces are mostly silicon, so its barriers are left null too where the cations are mostly Al or mostly Zr."}, "run_times": ["r²SCAN and HSE06 on the channel's crystal in our DFT code (8 atoms): 120 s on 16 vCPUs (Intel Xeon).", "melt and quench of the insulator on the channel with PET-MAD, 10 runs (247 atoms): 1,087 to 2,044 s each on 16 vCPUs (AMD EPYC, Intel Xeon).", "r²SCAN relaxation of the stack in our DFT code, 10 runs (247 atoms): 104 to 274 s each on 16 vCPUs (AMD EPYC, Intel Xeon).", "melt, quench and vibrations of the glass with PET-MAD, on its energy's gradient, 6 runs (117 atoms): 5,749 to 5,872 s each on 4 vCPUs (AMD EPYC).", "r²SCAN relaxation of the glass in our DFT code, 6 runs (117 atoms): 71 to 146 s each on 16 vCPUs (AMD EPYC).", "levels of the glass in our DFT code, once with HSE06 and twice with dielectric-dependent PBE0, 6 runs (117 atoms): 137 to 496 s each on 16 vCPUs (AMD EPYC, Intel Xeon)."]}